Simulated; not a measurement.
{"formula": "VCu6Zn5", "space_group": "Cmmm", "property": "relaxed structure and formation energy", "method": {"name": "r²SCAN", "program": "dft", "known_error": "On magnetic metals in our tests, it missed measured formation enthalpies by 0.08 eV per atom and volumes by 2% on average. Its competing phases and elements may have used any of our builds. Put on one zero, their energies agreed within 0.13 meV per atom in nine of ten, but about one magnetic run in fifty ended in another state."}, "notes": ["A learned potential took the relaxation's first steps, and DFT finished it. No distortion of lower symmetry was looked for, except any that an order of spins or orbitals brings, so the crystal may be unstable against one.", "The hull is built from a list of measured and predicted phases of these elements, in the same method. Most of those were relaxed by a learned potential and then loosely by DFT, which in a few left the potential's cell as it was.", "In our tests the cohesive energies of 22 transition metals missed by 0.4 eV per atom on average, and a compound carries its elements' errors in proportion.", "The states at the Fermi level are averaged over about 0.1 eV.", "A label such as Cu1 counts that element's sites, in the structure's order.", "The formation energy is relative to bcc V, fcc Cu and hcp Zn.", "Our list of phases has no other structure of this formula, so none was compared.", "r²SCAN can give a metal moments that are too large, or that the real one lacks, and can choose the wrong order."], "caution": "Some of these results are doubtful; see the notes after them.", "structure": {"cell": {"a": 4.093, "b": 12.234, "c": 6.051}, "sites": [["V", "2a", 0, 0, 0], ["Cu", "4l", 0, 0.5, 0.2569], ["Cu", "8n", 0, 0.1685, 0.2523], ["Zn", "2d", 0, 0, 0.5], ["Zn", "4i", 0, 0.3357, 0], ["Zn", "4j", 0, 0.3341, 0.5]], "relaxed_in": "r²SCAN", "before_relaxation": {"source": "a calculated one from the Alexandria database", "space_group": "Cmmm", "cell": {"a": 3.975, "b": 11.927, "c": 6.646}, "sites": [["V", "2a", 0, 0, 0], ["Cu", "4l", 0, 0.5, 0.2541], ["Cu", "8n", 0, 0.1655, 0.2522], ["Zn", "2d", 0, 0, 0.5], ["Zn", "4i", 0, 0.3337, 0], ["Zn", "4j", 0, 0.3332, 0.5]]}}, "values": {"formation_energy_eV_per_atom": -0.045, "energy_above_hull_meV_per_atom": 50, "cohesive_energy_eV_per_atom": 2.99, "band_gap_eV": 0.0, "states_at_fermi_level_per_eV_per_atom": 0.28, "unenhanced_sommerfeld_coefficient_mJ_per_K2_per_mol_of_atoms": 0.66, "density_g_per_cm3": 8.32, "volume_Å3_per_atom": 12.62, "magnetic_order": "antiferromagnetic", "kind_of_order_is_decided_in_this_method": true, "net_moment_μB_per_formula_unit": 0.0, "dimensions_of_bonding": 3, "is_polar": false, "nearest_neighbours_Å": {"Cu–Zn": 2.51, "V–Cu": 2.56}, "neighbours": {"V": "8 Cu (4 at 2.56 and 4 at 2.57 Å) and 6 Zn (4 at 2.87 and 2 at 3.03 Å)", "Cu1": "6 Zn (2 at 2.51, 2 at 2.52 and 2 at 2.54 Å), 2 V at 2.57 Å and 5 Cu (4 at 2.90 and 1 at 2.94 Å)", "Cu2": "7 Zn (1 at 2.52, 2 at 2.54 and 4 at 2.55 Å), 1 V at 2.56 Å and 4 Cu (2 at 2.86 and 2 at 2.90 Å)", "Zn1": "8 Cu (4 at 2.52 and 4 at 2.55 Å), 4 Zn at 2.88 Å and 2 V at 3.03 Å", "Zn2": "8 Cu (2 at 2.54 and 6 at 2.55 Å), 2 V at 2.87 Å and 2 Zn at 2.93 Å", "Zn3": "8 Cu (2 at 2.51, 2 at 2.52 and 4 at 2.54 Å) and 4 Zn (2 at 2.88 and 2 at 2.90 Å)"}, "lowest_mixture_of_other_formulas": [{"formula": "Cu3Zn", "space_group": "Pm-3m", "share_of_atoms": 0.447, "formation_energy_eV_per_atom": -0.076, "structure_is_by_analogy": true}, {"formula": "Cu5Zn8", "space_group": "I-43m", "share_of_atoms": 0.428, "formation_energy_eV_per_atom": -0.126, "structure_is_from": "the Materials Project"}, {"formula": "V2Zn", "space_group": "Fmmm", "share_of_atoms": 0.125, "formation_energy_eV_per_atom": -0.064, "structure_is_from": "Alexandria"}], "energy_above_that_mixture_meV_per_atom": 50}, "notes_on_the_results": {"notes": ["In its magnetic order, a distortion strains the crystal by up to 0.3%, which is averaged out in the structure that is given."]}, "run_times": {"relaxation_and_ground_state": ["The learned potential PET-OMat, first guess at the structure, which DFT may not use (12 atoms): 13 s on 4 vCPUs (AMD EPYC).", "r²SCAN single point, 8 runs (12 atoms): from 16 s (72 k-points, spin-polarised) to 48 s (270 k-points, spin-polarised, light settings) on 4 vCPUs (Intel Xeon), summing to 4.5 min.", "r²SCAN single point, 20 runs (spin-polarised): from 14 s (12 atoms, 300 k-points, light settings) to 1.9 min (24 atoms, 336 k-points) on 16 vCPUs, summing to 11 min.", "r²SCAN relaxation, 8 runs (spin-polarised): from 31 s (12 atoms, 240 k-points, 8 steps) to 3.5 min (24 atoms, 336 k-points, 10 steps) on 16 vCPUs, summing to 13 min.", "r²SCAN single point with band energies (24 atoms, 288 k-points, bands at 222 k-points, spin-polarised): 3.7 min on 16 vCPUs (Intel Xeon).", "Together these used 7.9 vCPU-hours."]}}